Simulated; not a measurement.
{"formula": "BiSb3Se6", "space_group": "P2_1/m", "property": "point defect", "of": {"defect": "Bi on Sb's site", "site": ["Sb", "2e", 0.3521, 0.25, 0.9323]}, "method": {"name": "r²SCAN+rVV10 supercell at one k-point, searched from several starting structures in PBEsol, corrected for its size, and set against HSE06's band edges", "program": "VASP 6.6.1, with our DFT code for the band edges and the permittivity, and pydefect 0.10.1 for the correction"}, "notes": ["Charges from +2 to −2 were calculated, in a supercell of 60 atoms whose images lie 11.9 Å apart. There, at one mean-value k-point, away from Γ, VASP relaxed 17 defect structures with PBEsol, and then, with r²SCAN+rVV10, the best at each charge that the defect held. A relaxation stops, often at its first step in the second functional, once it is predicted to gain under 4 meV more in the first or 8 meV in the second, and that gain is counted. One that runs out of steps may have up to 50 meV left. The size correction (after Kumagai and Oba) uses a static permittivity of 31 to 135 by axis. Of three sites it is on the one that is lowest at a charge of 0, by 0.06 and 0.07 eV in PBEsol. Its other charges were started only there, and on another site its levels may differ.", "An electron that might trap itself beside it wasn't sought. Only the nearest neighbours are listed, so longer bonds may be left out.", "The remaining notes are on the crystal's structure and ground state.", "The ground state's band edges weren't searched for again with spin–orbit coupling, so its gap with that may be too wide. The ground state's two gaps alone don't show whether spin–orbit coupling has inverted the bands.", "Without spin–orbit coupling, the gap in r²SCAN+rVV10 of a compound of Pb, Bi or Po can be far wider than the real one, as it is in PbTe and Bi₂Te₃.", "With spin–orbit coupling a gap in r²SCAN+rVV10 is usually too narrow, unless the bands are inverted, so it needn't be nearer the real one than the gap without."], "structure": {"cell": {"a": 11.912, "b": 4.034, "c": 12.282, "beta": 105.68}, "sites": [["Bi", "2e", 0.1757, 0.25, 0.4963], ["Sb", "2e", 0.3521, 0.25, 0.9323], ["Sb", "2e", 0.5865, 0.25, 0.6448], ["Sb", "2e", 0.9426, 0.25, 0.1678], ["Se", "2e", 0.1313, 0.25, 0.9836], ["Se", "2e", 0.2521, 0.25, 0.2946], ["Se", "2e", 0.5859, 0.25, 0.9066], ["Se", "2e", 0.6128, 0.25, 0.4397], ["Se", "2e", 0.7589, 0.25, 0.2428], ["Se", "2e", 0.975, 0.25, 0.6204]], "relaxed_in": "r²SCAN+rVV10", "starting_structure": "a calculated one from the Alexandria database"}, "values": {"host_band_gap_eV": 0.83, "stable_charges": [0], "transition_levels": [], "formation_energy_with_fermi_level_at_valence_band_top_eV": {"0": -0.06}, "formation_energy_with_fermi_level_in_mid_gap_eV": -0.06, "growth_for_these_energies": {"favours_the_defect": "most", "chemical_potentials_from_elements_at_0_K_eV": {"Bi": -1.1, "Sb": -0.72}, "in_equilibrium_with": ["the phases into which the crystal would decompose, in its place", "solid Bi₂Se₃ from the Materials Project", "solid Sb₂Se₃ from the Materials Project"]}}, "ground_state": {"method": "r²SCAN+rVV10", "program": "our DFT code", "energy_above_hull_meV_per_atom": 23, "magnetic_order": "none"}, "notes_on_the_results": {"notes": ["Aligned by the mean electrostatic potential, HSE06's valence-band top lies 0.16 eV below r²SCAN+rVV10's, and its conduction-band bottom 0.12 eV above r²SCAN+rVV10's, whose gap is 0.55 eV with the supercell's settings. These values leave out spin–orbit coupling, which narrows the ground state's gap by 0.24 eV. Unless it is said below, a deep level stays put while those edges move, so its depth changes by that edge's shift.", "The defect is neutral at every Fermi level, with no level in the gap.", "At a charge of 0, it has 6 Se at 2.88 to 3.02 Å, where Sb had 6 Se at 2.78 to 2.98 Å.", "These energies put the crystal 23 meV per atom above its competing phases of other formulas, which is within the functional's error, so it is taken as level with them, which narrows the chemical potentials' range or fixes them.", "When neutral it costs about nothing, so it mixes freely with the host."], "on_the_method": {"known_error": "This sort of defect wasn't checked systematically, but donors' levels deeper than 0.1 eV were 0.4 eV from measured ones on average, and anion vacancies' 0.6 eV; formation energies were 0.5 eV off for Schottky and Frenkel pairs, nearly all in halides, and a like calculation of neutral oxygen vacancies was 0.8 eV off."}}, "run_times": {"this_property": ["Our DFT code, r²SCAN single point, 2 runs (20 atoms): 9 s (18 k-points) and 41 s (72 k-points) on 4 vCPUs.", "Our DFT code, r²SCAN single point with band energies, 2 runs (20 atoms, 48 k-points): 61 s (bands at 26 k-points) and 90 s (bands at 101 k-points) on 4 vCPUs (Intel Xeon 6975P-C).", "Our DFT code, r²SCAN single point with band energies (20 atoms, 48 k-points, bands at 53 k-points): 3 s on one H100 GPU.", "Our DFT code, HSE06 single point with band energies (20 atoms, 36 k-points, bands at 7 k-points): 2.4 h on 32 vCPUs (Intel Xeon).", "Our DFT code, r²SCAN single point with band energies (20 atoms, 36 k-points, bands at 4 k-points): 65 s on 4 vCPUs (Intel Xeon).", "Our DFT code, r²SCAN DFPT Γ-point phonons, permittivity and Born charges with their ground state (20 atoms, 48 k-points, 144-point k-mesh for the density and further k-points of its own for the field's response): 6.9 min on 16 vCPUs (AMD EPYC).", "Our DFT code, r²SCAN DFPT Γ-point phonons with their ground state (20 atoms, 180 k-points): 5.4 min on 16 vCPUs (AMD EPYC).", "pydefect, finite-size charge corrections, 14 runs: 2 to 3 s each on 4 vCPUs (AMD EPYC), summing to 29 s.", "Its runs, timed or not, include those on the perfect crystal, and any on an element, but not those behind its hull of competing phases."]}}